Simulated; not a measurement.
{"reaction": "SnCl2 + H2O → SnCl(OH) + HCl", "what": "Exchange of Cl in tin dichloride with H2O, in the gas", "ligands": {"OH": "hydroxo"}, "about": "Each species is calculated as one uncharged molecule in vacuum, in its lowest form found, whatever its form in a real solid, liquid or vapour. Molecules are chosen to fill series, and some have never been made.", "series": ["Exchange of Cl in MCl2 with H2O, in the gas", "Exchange of X in SnX2 with H2O, in the gas", "Exchange of Cl in SnCl2 with a co-reactant, in the gas"], "method": {"program": "The DFT code, in Gaussian basis sets, with all electrons and scalar relativity (X2C).", "structures": "Shapes, conformers and spins were searched with the learned potential OrbMol-v2. The lowest few of each spin were then relaxed in PBE0-D3(BJ), which also gave the harmonic vibrations. That used x2c-TZVPPall on C and H, and the energies' basis on other atoms.", "energies": "Single points on those structures, each with a search for lower electronic states, in x2c-TZVPPall (quadruple zeta from K on) with added diffuse functions, and with no counterpoise correction. Open shells are unrestricted, and so is a singlet where that lowers it. Each species has the spin that is lowest in ωB97M-V, which is the main method. ωB97M(2) is a double hybrid.", "CCSD(T)": "On restricted Hartree–Fock orbitals, in x2c-TZVPPall, plus MP2's change on going to x2c-QZVPPall with added diffuse functions. Hf to Hg instead have cc-pwCVTZ-PP and cc-pwCVQZ-PP, with core potentials. The valence is correlated, with any shells just under it, and the rest is frozen. It isn't extrapolated to a complete basis.", "thermal_terms": "An ideal gas at 1 bar, of rigid rotors with PBE0-D3(BJ)'s unscaled harmonic vibrations. The entropy of modes under about 100 cm⁻¹ is damped by Grimme's formula. Only one conformer counts, so entropies and free energies of floppy molecules are rough. All the methods share these terms, and the spin–orbit shift.", "charges_and_bond_orders": "Intrinsic charges and spin populations come from the DFT code's own form of intrinsic atomic orbitals, and bond orders are Wiberg–Mayer indices in similar orbitals.", "spin_orbit_coupling": "Its shift is that of self-consistent two-component PBE0, in a triple-zeta basis with spin–orbit core potentials on heavy atoms. A light degenerate radical has its first-order lowering instead, and a free F, Cl or Br atom has its hydride's shift plus that lowering (an atom's from the DFT code's built-in PBE atom)."}, "check_against_measurements": "This reaction counts as unchecked, as the check had too few cases like it. On 30 measured exchange enthalpies (nearly all the mean, per ligand, of replacing all of a centre's halides, methyls or hydrides with HF or water), ωB97M-V is off by a mean of 5 kJ/mol (11%), and passes the marks that were set beforehand.", "check_of_the_search": "Of 139 random reactions that were searched again, with 2.5 times the effort and other random starts, 0 of 263 species and 2 of 32 saddles came out over 4 kJ/mol lower. The largest fall in a barrier was 41 kJ/mol (13%). The reaction enthalpies moved by a mean of 0.1 kJ/mol (0.04%). That leaves out 1 whose repeat hadn't ended.", "products_less_reactants": {"enthalpy_at_298_K_kJ_per_mol": {"ωB97M-V": 51.2, "PBE0-D3(BJ)": 57.5, "r²SCAN-D4": 50.9, "ωB97M(2)": 47.7, "CCSD(T)": 50.7}, "agreement": "The 5 values agree on its sign. They span 10 kJ/mol, or 19% of ωB97M-V's.", "its_parts_kJ_per_mol": {"ωB97M-V electronic energy": 58.7, "spin–orbit shift": 0.2, "PBE0-D3(BJ) zero-point energy": -6.7, "heating to 298 K": -1.0}, "PBE0-D3(BJ)_entropy_at_298_K_J_per_mol_K": -3, "ωB97M-V_Gibbs_energy_at_1_bar_kJ_per_mol": {"298 K": 52, "500 K": 52, "700 K": 52}, "D3(BJ)_dispersion's_part_of_PBE0's_value_kJ_per_mol": 1.1}, "barrier": {"path": "One step, in the reactant's spin, in which one molecule of the co-reactant binds to the centre, and passes a hydrogen to the leaving ligand's donor atom. No other mechanism was searched, and one may be faster. Any complex of the two reactants isn't calculated here. Where a Lewis acid meets a base such as NH3 or H2O, the barrier from their complex can be higher by 100 kJ/mol or more.", "search": "It's the lowest found in 16 tries with the learned potential OrbMol-v2, refined in ωB97M-V. It was followed downhill to both sides in ωB97M-V too. ", "check_against_measurements": "This kind of step is unchecked, as the check had no such case. A check on 9 measured activation energies (of β-hydride elimination from alkyls of B, Al and Ga, and of the decay of SiH4, Si2H6 and GeH4) missed its marks, as only 5 gave a saddle in PBE0. With ωB97M-V added for such saddles, 9 of the same cases give one, and ωB97M-V is off by a mean of 10 kJ/mol (6.3%), and most on Si2H6, whose saddle lies under its products. Its changes between like molecules are 83% off, and too few are clear for a verdict.", "notes": ["PBE0-D3(BJ) gave no saddle here that could be followed down to both sides, so for this barrier the structures and vibrations of the saddle and the reactants are ωB97M-V's.", "In enthalpy the saddle lies below the separate products, so parting those takes more than this barrier."], "from_the_separate_reactants_to_the_saddle_without_tunnelling": {"enthalpy_at_298_K_kJ_per_mol": {"ωB97M-V": 24.2, "PBE0-D3(BJ)": 23.8, "r²SCAN-D4": 15.3, "ωB97M(2)": 23.5, "CCSD(T)": 26.3}, "agreement": "The 5 values agree on its sign. They span 11 kJ/mol, or 45% of ωB97M-V's.", "its_parts_kJ_per_mol": {"ωB97M-V electronic energy": 31.4, "spin–orbit shift": 0.3, "ωB97M-V zero-point energy": -2.5, "heating to 298 K": -5.0}, "ωB97M-V_entropy_at_298_K_J_per_mol_K": -140, "ωB97M-V_Gibbs_energy_at_1_bar_kJ_per_mol": {"298 K": 66, "500 K": 95, "700 K": 124}, "D3(BJ)_dispersion's_part_of_PBE0's_value_kJ_per_mol": -5.8}, "saddle_in_ωB97M-V_with_PBE0's_charges_and_orders": {"imaginary_wavenumber_cm⁻¹": 97, "breaking": [{"bond": "O–H", "length_Å": 1.648, "order": 0.16}, {"bond": "Sn–Cl", "length_Å": 3.002, "order": 0.23}], "forming": [{"bond": "Cl–H", "length_Å": 1.345, "order": 0.75}, {"bond": "Sn–O", "length_Å": 2.039, "order": 0.68}], "moving_hydrogen's_intrinsic_charge_e": 0.26, "centre's_intrinsic_charge_e": 0.89, "atoms_Å": "Sn 0.000 0.000 0.000; Cl -2.242 -0.167 -0.785; Cl 1.298 -1.911 -1.917; O 0.641 0.881 -1.723; H 1.167 -0.604 -2.205; H -0.080 1.171 -2.292"}}, "rates": {"method": "Transition-state theory for this one path, with no tunnelling or recrossing, for a free precursor molecule in 100 Pa of the co-reactant. It's capped where the step or its reverse would outrun the collisions of hard spheres 5 Å across. Where the two bind by over about 90 kJ/mol, most of the precursor can be held as their complex, and reacts more slowly than this. It's the forward rate alone, in the high-pressure limit, so a small molecule at a reactor's pressure can be far slower, and a surface far faster. The rates aren't checked against measurements, and an error of 10 kJ/mol changes one 8-fold at 300 °C. The methods share their entropies, whose error can be tenfold too, and isn't in the spread.", "200 °C": {"log10_of_the_rate_per_s": {"ωB97M-V": -0.1, "PBE0-D3(BJ)": -0.1, "r²SCAN-D4": 0.9, "ωB97M(2)": 0.0, "CCSD(T)": -0.3}, "spread_across_methods_in_powers_of_ten": 1.2, "in_ωB97M-V": {"set_by": "the saddle", "ΔH_kJ_per_mol": 24, "log10_of_the_prefactor_of_exp(−ΔH/RT)_per_s": 2.6}}, "300 °C": {"log10_of_the_rate_per_s": {"ωB97M-V": 0.4, "PBE0-D3(BJ)": 0.4, "r²SCAN-D4": 1.2, "ωB97M(2)": 0.5, "CCSD(T)": 0.2}, "spread_across_methods_in_powers_of_ten": 1.0, "in_ωB97M-V": {"set_by": "the saddle", "ΔH_kJ_per_mol": 25, "log10_of_the_prefactor_of_exp(−ΔH/RT)_per_s": 2.7}}, "400 °C": {"log10_of_the_rate_per_s": {"ωB97M-V": 0.8, "PBE0-D3(BJ)": 0.8, "r²SCAN-D4": 1.5, "ωB97M(2)": 0.8, "CCSD(T)": 0.6}, "spread_across_methods_in_powers_of_ten": 0.9, "in_ωB97M-V": {"set_by": "the saddle", "ΔH_kJ_per_mol": 26, "log10_of_the_prefactor_of_exp(−ΔH/RT)_per_s": 2.8}}}, "species": [{"species": "SnCl2", "name": "tin dichloride", "formula": "Cl2Sn", "spin": "singlet", "spins_tried": ["singlet", "triplet"], "starts_relaxed": {"by the learned potential": 14, "by DFT, until clearly higher": 6}, "in_PBE0-D3(BJ)": {"bonds_to_the_centre": [{"ligand": "Cl", "count": 2, "distances_Å": {"Sn–Cl": 2.364}, "bond_order": 0.95, "relaxed_force_constant_N_per_m": 193, "ligand's_intrinsic_charge_e": -0.39}], "angles_degrees": {"Cl–Sn–Cl": [98]}, "centre's_charge_e": {"intrinsic": 0.79, "Bader": 1.21}, "dipole_moment_D": 3.18, "highest_filled_level_eV": -8.05, "orbital_gap_eV": 4.89, "zero_point_energy_kJ_per_mol": 4.9, "entropy_at_298_K_J_per_mol_K": 305, "strongest_harmonic_infrared_bands_[cm⁻¹,km/mol]": [[120, 3], [339, 99], [357, 48]], "atoms_Å": "Sn 0.000 0.000 0.000; Cl -2.146 -0.925 0.359; Cl 0.854 -1.678 -1.430"}}, {"species": "H2O", "name": "water", "formula": "H2O", "smiles": "O", "spin": "singlet"}, {"species": "SnCl(OH)", "name": "chloro(hydroxo)tin", "formula": "HClOSn", "spin": "singlet", "spins_tried": ["singlet", "triplet"], "starts_relaxed": {"by the learned potential": 30, "by DFT, until clearly higher": 6}, "in_PBE0-D3(BJ)": {"bonds_to_the_centre": [{"ligand": "Cl", "count": 1, "distances_Å": {"Sn–Cl": 2.386}, "bond_order": 0.89, "relaxed_force_constant_N_per_m": 180, "ligand's_intrinsic_charge_e": -0.43}, {"ligand": "OH", "count": 1, "distances_Å": {"Sn–O": 1.967}, "bond_order": 0.9, "relaxed_force_constant_N_per_m": 314, "ligand's_intrinsic_charge_e": -0.47}], "angles_degrees": {"Cl–Sn–O": [96]}, "centre's_charge_e": {"intrinsic": 0.9, "Bader": 1.28}, "dipole_moment_D": 1.85, "highest_filled_level_eV": -7.99, "orbital_gap_eV": 5.38, "zero_point_energy_kJ_per_mol": 36.9, "entropy_at_298_K_J_per_mol_K": 304, "strongest_harmonic_infrared_bands_[cm⁻¹,km/mol]": [[334, 72], [441, 105], [612, 118], [753, 63], [3874, 60]], "atoms_Å": "Sn 0.000 0.000 0.000; Cl 1.769 1.597 0.123; O 1.108 -1.579 0.386; H 2.039 -1.397 0.536"}}, {"species": "HCl", "name": "hydrogen chloride", "formula": "HCl", "smiles": "Cl", "spin": "singlet"}], "run_times": ["search over shapes, conformers and spins, with the learned potential OrbMol-v2, 4 runs (2 to 4 atoms): 9 to 17 s each on 4 vCPUs (AMD EPYC, Intel Xeon).", "PBE0-D3(BJ) relaxations and vibrations, in the DFT code, 4 runs (2 to 4 atoms): 4 to 204 s each on 4 vCPUs (AMD EPYC).", "single points in four functionals, with PBE0's charges and bond orders, in the DFT code, 7 runs (2 to 6 atoms): 8 to 72 s each on 4 vCPUs (AMD EPYC).", "PBE0 single points without and with spin–orbit coupling, in the DFT code, 7 runs (2 to 6 atoms): 3 to 9 s each on 4 vCPUs (AMD EPYC).", "CCSD(T) in a triple-zeta basis, and MP2 in a quadruple-zeta one, in the DFT code, 4 runs (3 to 6 atoms): 8 to 26 s each on 8 vCPUs (AMD EPYC).", "CCSD(T) in a triple-zeta basis, and MP2 in a quadruple-zeta one, in the DFT code, 3 runs (2 to 3 atoms): 3 to 4 s each on 4 vCPUs (AMD EPYC).", "search for the saddle point, with the learned potential OrbMol-v2 (6 atoms): 85 s on 4 vCPUs (AMD EPYC).", "PBE0-D3(BJ) saddle search and vibrations, in the DFT code (6 atoms): 142 s on 4 vCPUs (AMD EPYC).", "ωB97M-V saddle search, relaxations and vibrations, in the DFT code (6 atoms): 314 s on 8 vCPUs (AMD EPYC)."]}